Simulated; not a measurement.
{"formula": "ScIr4Ga3", "space_group": "P4/mmm", "property": "electric field gradients and quadrupole couplings", "method": {"name": "r²SCAN", "program": "dft", "known_error": "These runs use's own PAW data, which differ from the ground state's."}, "notes": ["The gradients are for atoms at rest. Vzz is the tensor's principal value of largest size. A coupling is the size of eQVzz/h, for the isotope's tabulated quadrupole moment Q (Stone, IAEA, INDC(NDS)-0833, 2021). A site's number counts its element's sites in the structure's order.", "Spin–orbit coupling is left out, which can move the gradients at and beside Ir. In our tests it moved some heavy elements' by next to nothing, and Bi's in Bi₂Se₃ by over half."], "caution": "Some of these results are doubtful; see the notes after them.", "structure": {"cell": {"a": 4.228, "c": 6.463}, "sites": [["Sc", "1a", 0, 0, 0], ["Ir", "4i", 0, 0.5, 0.2645], ["Ga", "1b", 0, 0, 0.5], ["Ga", "1c", 0.5, 0.5, 0], ["Ga", "1d", 0.5, 0.5, 0.5]], "relaxed_in": "r²SCAN", "starting_structure": "a calculated one from the Alexandria database"}, "values": {"sites": {"Sc": {"Vzz_1e21_V_per_m2": -0.56, "asymmetry": 0.0, "isotope": "45Sc", "quadrupole_coupling_size_MHz": 2.96, "highest_NQR_line_MHz": 0.635}, "Ir": {"Vzz_1e21_V_per_m2": 9.91, "asymmetry": 0.29, "Vzz_axis": "along c", "isotope": "191Ir", "quadrupole_coupling_size_MHz": 195, "highest_NQR_line_MHz": 99.1}, "Ga1": {"Vzz_1e21_V_per_m2": -3.36, "asymmetry": 0.0, "isotope": "69Ga", "quadrupole_coupling_size_MHz": 13.9, "highest_NQR_line_MHz": 6.95}, "Ga2": {"Vzz_1e21_V_per_m2": 2.23, "asymmetry": 0.0, "isotope": "69Ga", "quadrupole_coupling_size_MHz": 9.22, "highest_NQR_line_MHz": 4.61}, "Ga3": {"Vzz_1e21_V_per_m2": -0.9, "asymmetry": 0.0, "isotope": "69Ga", "quadrupole_coupling_size_MHz": 3.72, "highest_NQR_line_MHz": 1.86}}}, "ground_state": {"method": "r²SCAN", "program": "dft", "energy_above_hull_meV_per_atom": 0, "magnetic_order": "none"}, "notes_on_the_results": {"notes": ["By Löwdin's projections in the DFT code, Ir's d orbitals hold 8.14 electrons, and dxy + dx²−y² − (dxz + dyz)/2 − dz² is −0.06, with z along the axis of Vzz. These counts move charge from anions to cations, so they compare only between sites with like neighbours, and to about 0.03 electron. A positive imbalance makes Vzz more positive, but uneven p orbitals, which aren't counted, often outweigh it.", "The gradient at Ir is less sure than the known error says.", "At Sc, Ga1, Ga2 and Ga3, a coarser mesh of k-points may change the gradient by up to a quarter, or by 0.04 × 10²¹ V/m² where it is small."]}, "run_times": {"this_property": ["r²SCAN single point with electric field gradients (8 atoms, 3,528 k-points): 65 s on 4 vCPUs (Intel Xeon).", "r²SCAN single point with electric field gradients on a coarser k-mesh as a check (8 atoms, 1,620 k-points): 52 s on 4 vCPUs (Intel Xeon).", "r²SCAN single point (8 atoms, 720 k-points): 19 s on 4 vCPUs (AMD EPYC).", "Together these used 9.1 vCPU-minutes."]}}